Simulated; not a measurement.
{"title": "Selective deposition: binding and first reactions of APTES [(3-aminopropyl)triethoxysilane] on amorphous Si₃N₄ with 4.3 NH₂ and 4.3 NH per nm²", "notation": "A star marks what is bound to the surface. OEt is ethoxo.", "series": [{"series": "Selective deposition: APTES [(3-aminopropyl)triethoxysilane] on each surface", "what_changes": "the surface"}, {"series": "Selective deposition: each inhibitor on amorphous Si₃N₄ with 4.3 NH₂ and 4.3 NH per nm²", "what_changes": "the inhibitor"}], "method": {"slab": "The slab was cut from a glass that learned NEP potentials quenched from the melt, and that r²SCAN+rVV10 relaxed to zero stress. Its lower part is held, and the cut bonds there are capped with H. The learned PET-MAD-S 1.6 annealed both the glass and the slab's top, and r²SCAN+rVV10 then chose among several forms. For this record DFT relaxed all but the 39 held atoms of the slab's 105 (Si₃₁N₄₆H₂₈), in a periodic cell of 10.73 by 10.87 Å at 87° (1.16 nm²) that is 32.5 Å high.", "dft": "Plane-wave PAW DFT, with a cutoff of 540 eV (around which the plane waves fade out), the Γ point alone, Gaussian smearing of 0.01 eV and a dipole correction. Each gas is one molecule in a box, at the same cutoff. Structures were converged on r²SCAN+rVV10's own forces, to 0.03 eV/Å unless a doubt says otherwise, by our optimiser, in which a learned potential only chooses the next point. Each energy is then a single point with a search for lower electronic states, magnetic ones included. The values in HSE06-D3(BJ), optB88-vdW, rev-vdW-DF2 and ωB97M-V are such single points on r²SCAN+rVV10's structures, and not those methods' own minima or saddles.", "search_for_poses": "Poses of the whole molecule were proposed by the learned potential PET-MAD-S 1.6.0 and another learned potential, from 240 starts and by brief heating. DFT relaxed 7 of the lowest. The bound state is the lowest that stayed whole, of those and of the reactions' own starts, and a lower one may exist.", "search_for_reactions": "The sorts of reaction were chosen by rule, from the molecule's groups and the face's sites. Each was searched with the potential PET-MAD (PET-MAD-S 1.6, learned from r²SCAN without spin), with D3(BJ) added, from many docked starts at a few sites of each kind and from the lowest poses, by climbing from half-made bonds and by driving them. A second search with a learned potential proposed further paths. DFT followed the likeliest paths of the likeliest sorts, going by their tops and by how firmly their products are held. A product is its own path's, and a lower one may lie at another site. A saddle has a negative curvature in DFT, and was followed down on both sides. No barrier was searched for between the gas, the bound state and a path's own start. A lower path, or another reaction altogether, may exist.", "warnings": "The optimiser's points go through the program's interface for dynamics, which can warn of a trajectory's energy whenever the search jumps to an unrelated structure. A real change of electronic state at a given structure shows against its single point, and is then listed as a doubt.", "states": "All of these are r²SCAN+rVV10's, unless a key names another method. An atom's number is its place in the cell, and a bonded neighbour is any atom within about 1.3 times the sum of the covalent radii, which at a saddle can be a mere contact. Energies count from the surface before the step, with any arriving gas far away. An imaginary wavenumber is from DFT's curvature along a direction that the optimiser's model gave, so its size is a lower limit. A slab's gap and edges are those of the whole thin slab at its k-points, surface states and underside included, so they aren't the material's own. Where a molecule has no bound empty level, its LUMO is a state of its box. The dipole is the whole cell's, and is positive where its positive end is on top. Lists of vibrations hold the other atoms still, and so can give a smaller imaginary one. Positions are those of the molecule and the atoms that hold it, with the vacuum along +z."}, "known_errors": ["This method's transition states missed our check against measurements: r²SCAN+rVV10 put 18 of 19, mostly of small molecules on silicon and metals, lower against the gas than experiments do, and was off by 0.38 eV on average (76% of their mean size, or 3.7 decades in a rate at 250 °C), and rev-vdW-DF2 by 0.30 eV (59%). A second check judged r²SCAN+rVV10's mean errors by pass marks that we fixed beforehand. Its measurements are mostly of small molecules, and its desorptions mostly of weakly bound ones, near 200 K. The 55 free-energy barriers to desorption from metals were 22% off, mostly too high, which passes, but is no better than guessing one value for all (rev-vdW-DF2 was 30% off, mostly too low, and misses). Without Au and Ag r²SCAN+rVV10's error is 32%, which would miss. The 31 on bare oxides and graphite were 18% off, which passes (rev-vdW-DF2 was 29% off, and misses). The 20 prefactors of desorption were 1.5 decades off, mostly too high, which only just passes, but is no better than guessing one value for all. The 16 free-energy barriers to a first reaction on metals were 26% off, mostly too low, which misses (rev-vdW-DF2 was 26% off, mostly too low, and misses). The 14 free-energy barriers to a layer's decomposition on metals were 51% off, mostly too high, which misses, and is no better than guessing one value for all (rev-vdW-DF2 was 50% off, and misses). The worst was four times too high, in a perfect layer that left its fragments no free site, and 3 more layers gave no value. The 10 chances that a precursor reacts at a collision were 4.2 decades off, too high in 8, which misses, and is no better than guessing one value for all (rev-vdW-DF2 was 4.0 decades off, too high in 8, and misses). About half of those references are our estimates from the dose that saturates a face, whereas the calculation is for its best site. The 12 chances that H₂ or CH₄ reacts at a collision with a metal were 1.6 decades off, too high in 12, which passes (rev-vdW-DF2 was 1.0 decades off, too high in 10, and passes). The 43 full layers' densities were 27% off, which misses. On metals the outcome was right for 42 of 43 molecules that react on heating, and 18 of 27 that leave whole, which misses. Another 5 of its slowest cases hadn't ended. No rate was checked for a precursor of Mo, Ru or Hf, on a native oxide, or for any precursor on a layer.", "In r²SCAN+rVV10, 39 bound states moved by 0.02 eV on average (1% of the binding), and by 0.2 eV at most. The tops of 34 fastest reactions moved by 0.11 eV (11% of the barrier): four were lower by 0.1 to 0.5 eV, and three were higher, the worst by 0.8 and 1.2 eV. Once a slower reaction's top fell by 0.5 eV, which made it the fastest. Both searches share their potentials and their rules for sites, so they can miss the same path.", "Outside the rates, energies are electronic ones, extrapolated to no smearing, with no zero-point, thermal or entropy terms and no spin–orbit coupling. They hold for this slab and coverage, and the slab's size wasn't varied for this case.", "The face is one ideal slab, without steps, defects or impurities other than any that its description names, and it carries one such molecule in each cell.", "These are calculated steps on ideal slabs, and no forecast of whether or where a film grows, even where the methods agree. A rule that we built on such steps called 22 of 50 published cases of selective deposition rightly (44%), where always saying “no selectivity” gets 25.", "The Si₃N₄ slab isn't in its lowest form. The values here count from the slab as it was prepared, unless they say otherwise."], "doubts": ["This is one patch of 1.2 nm² of one glass, whose sites differ from each other and from other patches'. Its top has tetrahedra that share an edge, which may be unusually reactive.", "Some of these results are doubtful; see the notes after them."], "binding": {"value": {"quantity": "adsorption energy, which is negative where it binds. With its sign turned it's the barrier to desorption, if none lies in the way of adsorption", "eV": {"r²SCAN+rVV10": -1.37, "HSE06-D3(BJ)": -1.45, "optB88-vdW": -1.55, "rev-vdW-DF2": -1.25, "ωB97M-V": -1.42}, "agreement": "The slab's 5 methods with dispersion agree on the sign, and span 0.30 eV, or 22% of r²SCAN+rVV10's value."}, "relaxed_poses_above_the_lowest_in_r²SCAN+rVV10_eV": "0.00, 0.13 (it reacted), 0.14, 0.16, 0.16, 0.23, 0.24. These are the relaxations' own energies, before any search for a lower magnetic state.", "held_by": "1 bond between its N and the face's Si, 1 hydrogen bond between its H and the face's N and 2 hydrogen bonds between its O and the face's H", "shortest_distances_Å": {"its N to the face's Si": 2.04, "its H to the face's N": 1.91, "its O to the face's H": 2.04}, "states": {"the surface alone": {"bonded_neighbours_Å": {"N67": "H88 1.01, Si60 1.71, Si52 1.74", "Si69": "N50 1.73, N70 1.74, N72 1.74, N57 1.78, Si59 2.41"}, "bader_charges_e": {"N67": -2.05, "Si69": 3.18}, "gap_eV": {"r²SCAN+rVV10": 3.77, "HSE06-D3(BJ)": 4.4}, "band_edges_from_the_vacuum_eV": {"r²SCAN+rVV10": {"highest_filled": -4.53, "lowest_empty": -0.76}, "HSE06-D3(BJ)": {"highest_filled": -5.15, "lowest_empty": -0.75}}, "dipole_e_Å": 0.48}, "the free molecule": {"bonded_neighbours_Å": {"N106": "H121 1.01, H120 1.01, C107 1.47", "Si110": "O111 1.63, O114 1.63, O117 1.64, C109 1.86", "H121": "N106 1.01"}, "bader_charges_e": {"N106": -1.04, "Si110": 3.22, "H121": 0.34}, "homo_lumo_gap_eV": {"r²SCAN+rVV10": 5.48, "HSE06-D3(BJ)": 5.96}}, "the bound molecule": {"bonded_neighbours_Å": {"N67": "H88 1.01, Si60 1.73, Si52 1.76", "Si69": "N72 1.76, N70 1.78, N57 1.83, N50 1.85, N106 2.04, Si59 2.47", "N106": "H120 1.02, H121 1.03, C107 1.48, Si69 2.04", "Si110": "O111 1.63, O114 1.64, O117 1.64, C109 1.85", "H121": "N106 1.03"}, "bader_charges_e": {"N67": -1.99, "Si69": 3.18, "N106": -1.23, "Si110": 3.22, "H121": 0.45, "sum over the atoms from the gas": -0.02}, "gap_eV": {"r²SCAN+rVV10": 3.34, "HSE06-D3(BJ)": 3.82}, "dipole_e_Å": 0.9}}, "vibrations": {"method": "r²SCAN+rVV10, harmonic, with imaginary wavenumbers written as negative", "moving_atoms": "C9H26N2O3Si2", "zero_point_energy_less_the_reactants_eV": 0.1, "wavenumbers_per_cm": [3545, 3475, 3434, 3401, 3164, 3101, 3099, 3096, 3096, 3090, 3076, 3070, 3066, 3045, 3038, 3032, 3028, 3019, 3018, 3012, 3011, 3000, 2992, 2988, 2987, 2982, 1657, 1515, 1515, 1504, 1493, 1490, 1487, 1485, 1481, 1480, 1475, 1475, 1423, 1406, 1405, 1403, 1389, 1388, 1383, 1376, 1357, 1349, 1316, 1311, 1305, 1290, 1245, 1218, 1213, 1190, 1185, 1176, 1175, 1156, 1138, 1135, 1128, 1124, 1117, 1107, 1079, 1076, 1068, 1035, 998, 974, 968, 929, 894, 861, 813, 808, 806, 800, 796, 771, 751, 723, 717, 675, 668, 635, 606, 571, 549, 512, 493, 490, 464, 432, 409, 398, 377, 359, 328, 312, 305, 298, 280, 269, 263, 251, 219, 194, 183, 150, 141, 129, 110, 94, 83, 81, 77, 61, 57, 50, 38, 32, 27, 23]}, "positions_Å": "N50 1.01 9.69 11.76; Si52 4.73 7.95 11.61; N57 3.05 8.00 12.14; Si59 -0.09 8.57 12.44; Si60 4.29 10.72 12.26; N67 5.18 9.29 12.67; Si69 2.18 9.27 13.13; N70 2.90 10.88 13.34; N72 0.73 8.75 13.97; H88 6.12 9.46 13.00; N106 3.33 8.59 14.68; C107 3.23 9.17 16.04; C108 4.60 9.52 16.61; C109 5.16 10.84 16.04; Si110 4.60 12.32 17.01; O111 4.78 13.65 16.08; C112 4.47 14.96 16.58; C113 5.21 16.00 15.76; O114 3.02 12.28 17.42; C115 2.41 11.68 18.56; C116 0.91 11.66 18.35; O117 5.41 12.43 18.43; C118 6.81 12.21 18.57; C119 7.64 13.18 17.76; H120 3.22 7.58 14.69; H121 4.26 8.77 14.26; H122 2.61 10.07 15.97; H123 2.71 8.45 16.68; H124 4.54 9.56 17.70; H125 5.29 8.69 16.38; H126 4.84 10.96 15.00; H127 6.25 10.83 16.02; H128 3.39 15.12 16.50; H129 4.76 15.03 17.64; H130 4.87 15.98 14.73; H131 6.29 15.82 15.80; H132 5.01 16.99 16.17; H133 2.67 12.26 19.45; H134 2.79 10.67 18.70; H135 0.65 11.04 17.49; H136 0.54 12.67 18.18; H137 0.41 11.25 19.23; H138 7.04 12.31 19.63; H139 7.05 11.17 18.28; H140 7.46 13.07 16.68; H141 8.71 13.01 17.94; H142 7.41 14.21 18.04"}, "reactions": [{"sort": "a reaction in which the face's N–Si bond parts", "equation": "APTES → SiC₉H₂₃NO₃*, with new covalent bonds, with further changes of bonds", "reacting_bonds": {"where_the_path's_search_began": "as in a pose that reacted while it was relaxed", "bonds_to_form": ["N106–Si62"], "bonds_to_break": ["N48–Si62"]}, "outcome": "One saddle was found on the path. The product has a lower form, which a learned potential found and DFT relaxed, and the way to it wasn't calculated. The reaction energy is that form's.", "doubts": ["Some of these results are doubtful; see the notes after them."], "values": [{"quantity": "barrier, from the bound molecule to the highest saddle", "eV": {"r²SCAN+rVV10": 1.49, "HSE06-D3(BJ)": 1.54, "optB88-vdW": 1.53, "rev-vdW-DF2": 1.47, "ωB97M-V": 1.52}, "agreement": "The slab's 5 methods with dispersion span 0.07 eV, or 5% of r²SCAN+rVV10's value."}, {"quantity": "energy of the highest saddle, from the reactants apart", "eV": {"r²SCAN+rVV10": 0.12, "HSE06-D3(BJ)": 0.09, "optB88-vdW": -0.02, "rev-vdW-DF2": 0.22, "ωB97M-V": 0.09}, "agreement": "The slab's 5 methods with dispersion lie on both sides of zero, and span 0.24 eV, or 200% of r²SCAN+rVV10's value."}, {"quantity": "reaction energy with all the products on the surface, from the reactants apart", "eV": {"r²SCAN+rVV10": -1.69, "HSE06-D3(BJ)": -1.64, "optB88-vdW": -1.79, "rev-vdW-DF2": -1.53, "ωB97M-V": -1.65}, "agreement": "The slab's 5 methods with dispersion agree on the sign, and span 0.26 eV, or 15% of r²SCAN+rVV10's value."}], "notes": ["Where two minima follow each other on the path, the saddle between them wasn't located. They can differ in conformation or in bonding."], "states": [{"state": "the path's start", "is": "a minimum", "energy_eV": -0.97, "lengths_Å": {"N106–Si62": 5.0, "N48–Si62": 1.85}, "bonded_neighbours_Å": {"N48": "Si31 1.74, Si62 1.85, Si61 1.86", "Si62": "N94 1.71, N68 1.71, N56 1.81, N48 1.85", "N106": "H120 1.02, H121 1.02, C107 1.47"}, "bader_charges_e": {"N48": -2.33, "Si62": 3.18, "N106": -1.07, "sum over the atoms from the gas": 0.01}, "gap_eV": {"r²SCAN+rVV10": 3.67, "HSE06-D3(BJ)": 4.12}, "dipole_e_Å": 0.75}, {"state": "intermediate 1", "is": "a minimum", "energy_eV": -0.83, "lengths_Å": {"N106–Si62": 4.14, "N48–Si62": 1.87}}, {"state": "the saddle", "is": "a saddle", "energy_eV": 0.12, "lengths_Å": {"N106–Si62": 2.3, "N48–Si62": 2.45}, "angles_deg": {"N48–Si62–N106": 156}, "imaginary_wavenumber_per_cm": 192, "bonded_neighbours_Å": {"N48": "Si31 1.71, Si61 1.76", "Si62": "N94 1.69, N68 1.70, N56 1.73, N106 2.30", "N106": "H120 1.02, H121 1.02, C107 1.48, Si62 2.30"}, "bader_charges_e": {"N48": -2.24, "Si62": 3.12, "N106": -1.12, "sum over the atoms from the gas": 0.03}, "gap_eV": {"r²SCAN+rVV10": 3.36, "HSE06-D3(BJ)": 3.7}, "dipole_e_Å": 1.03}, {"state": "the path's end", "is": "a minimum", "energy_eV": -1.0, "lengths_Å": {"N106–Si62": 1.93, "N48–Si62": 3.31}, "bonded_neighbours_Å": {"N48": "Si31 1.74, Si46 1.77, Si61 1.81", "Si62": "N94 1.68, N68 1.70, N56 1.71, N106 1.93", "N106": "H120 1.03, H121 1.03, C107 1.49, Si62 1.93"}, "bader_charges_e": {"N48": -2.37, "Si62": 3.2, "N106": -1.31, "sum over the atoms from the gas": 0.01}, "gap_eV": {"r²SCAN+rVV10": 3.34, "HSE06-D3(BJ)": 3.63}, "dipole_e_Å": 1.06, "other_bonds_since_the_reactants": "Si46–N48 formed, and Si46–N55 parted"}, {"state": "the settled product", "bonded_neighbours_Å": {"N48": "Si31 1.73, Si61 1.79, Si46 1.80", "Si62": "N68 1.65, N94 1.70, N56 1.73, N106 1.92", "N106": "H120 1.02, H121 1.03, C107 1.48, Si62 1.92"}, "bader_charges_e": {"N48": -2.38, "Si62": 3.18, "N106": -1.3}, "gap_eV": {"r²SCAN+rVV10": 3.51, "HSE06-D3(BJ)": 3.87}, "dipole_e_Å": 0.97}], "vibrations_at_its_top": {"method": "r²SCAN+rVV10, harmonic, with imaginary wavenumbers written as negative", "moving_atoms": "C9H23N2O3Si2", "zero_point_energy_less_the_reactants_eV": 0.04, "wavenumbers_per_cm": [3464, 3387, 3112, 3109, 3108, 3106, 3104, 3091, 3079, 3071, 3067, 3053, 3027, 3026, 3017, 3015, 3008, 3005, 3003, 2998, 2995, 2970, 2965, 1635, 1519, 1514, 1512, 1497, 1493, 1491, 1477, 1477, 1475, 1474, 1466, 1440, 1434, 1409, 1408, 1401, 1386, 1386, 1382, 1363, 1346, 1327, 1322, 1310, 1309, 1264, 1219, 1188, 1186, 1176, 1174, 1142, 1126, 1120, 1113, 1110, 1097, 1078, 1075, 1028, 977, 974, 962, 957, 937, 865, 843, 815, 814, 810, 795, 788, 772, 716, 683, 657, 636, 565, 523, 485, 444, 431, 403, 385, 377, 355, 326, 285, 276, 268, 254, 240, 231, 223, 200, 186, 150, 133, 125, 109, 97, 85, 74, 70, 60, 48, 41, 35, 26, 21, 4, -11, -137]}, "positions_Å": {"the saddle": "Si31 7.52 3.00 9.89; N48 7.89 2.40 11.45; N56 4.63 1.21 12.29; Si61 9.42 2.77 12.23; Si62 6.18 1.54 12.98; N68 7.33 0.28 12.94; N94 6.24 3.02 13.80; N106 5.40 0.55 14.90; C107 5.41 1.25 16.20; C108 6.84 1.52 16.72; C109 7.20 2.99 16.98; Si110 5.85 4.05 17.67; O111 4.87 4.50 16.45; C112 3.84 5.50 16.54; C113 4.15 6.65 15.62; O114 5.09 3.14 18.81; C115 3.86 3.51 19.43; C116 3.52 2.47 20.48; O117 6.37 5.46 18.35; C118 7.10 5.53 19.57; C119 7.18 6.97 20.01; H120 5.83 -0.37 15.01; H121 4.42 0.33 14.68; H122 4.86 2.18 16.06; H123 4.85 0.67 16.94; H124 6.97 0.96 17.65; H125 7.55 1.09 16.00; H126 7.52 3.48 16.05; H127 8.06 3.04 17.65; H128 2.90 5.02 16.23; H129 3.74 5.84 17.57; H130 4.25 6.30 14.59; H131 5.06 7.16 15.94; H132 3.33 7.38 15.63; H133 3.07 3.57 18.68; H134 3.96 4.50 19.90; H135 4.30 2.41 21.23; H136 3.41 1.49 20.01; H137 2.58 2.72 20.97; H138 6.60 4.92 20.33; H139 8.10 5.12 19.42; H140 7.68 7.57 19.24; H141 7.74 7.06 20.94; H142 6.18 7.38 20.16", "the settled product": "Si31 7.54 2.99 9.78; Si46 7.70 0.39 11.31; N48 8.12 2.13 11.17; N56 4.53 1.12 12.41; Si61 9.54 2.65 12.14; Si62 5.96 1.10 13.39; N68 7.25 0.18 12.92; N94 6.15 2.62 14.13; N106 5.35 0.09 14.91; C107 4.40 0.80 15.79; C108 3.88 -0.05 16.94; C109 2.68 0.62 17.63; Si110 2.85 2.40 18.17; O111 3.03 3.33 16.83; C112 3.23 4.75 16.95; C113 4.31 5.20 16.00; O114 1.53 2.86 19.02; C115 0.24 2.99 18.42; C116 -0.53 4.08 19.14; O117 4.14 2.64 19.13; C118 4.10 2.67 20.56; C119 3.97 4.08 21.07; H120 6.20 -0.17 15.41; H121 4.95 -0.79 14.56; H122 4.90 1.70 16.15; H123 3.57 1.11 15.16; H124 3.58 -1.03 16.56; H125 4.69 -0.21 17.67; H126 2.42 0.06 18.53; H127 1.81 0.54 16.97; H128 2.28 5.25 16.73; H129 3.50 5.00 17.98; H130 5.26 4.72 16.23; H131 4.45 6.29 16.07; H132 4.04 4.97 14.96; H133 -0.28 2.03 18.51; H134 0.33 3.23 17.36; H135 -0.62 3.85 20.20; H136 -1.54 4.17 18.71; H137 -0.02 5.04 19.03; H138 3.28 2.05 20.93; H139 5.04 2.21 20.91; H140 4.79 4.70 20.68; H141 4.01 4.10 22.16; H142 3.02 4.51 20.74"}, "notes_on_the_results": {"doubts": ["By the path's end, Si46–N55 parted too. The energies include that."]}}, {"sort": "scission of its N–H bond", "equation": "APTES → C₉H₂₂NO₃Si* + H*, by N–H scission, opening one of the face's Si–N bonds", "reacting_bonds": {"where_the_path's_search_began": "with the molecule's H brought to an NH bonded to two Si, and its N to a Si atom bonded to four N and one Si, across the bond between those", "bonds_to_form": ["H121–N72", "N106–Si69"], "bonds_to_break": ["N106–H121", "N72–Si69"]}, "outcome": "Two saddles were found on the path. The product has a lower form, which a learned potential found and DFT relaxed, and the way to it wasn't calculated. The reaction energy is that form's.", "doubts": ["Some of these results are doubtful; see the notes after them."], "values": [{"quantity": "barrier, from the bound molecule to the highest saddle", "eV": {"r²SCAN+rVV10": 1.42, "HSE06-D3(BJ)": 1.43, "optB88-vdW": 1.36, "rev-vdW-DF2": 1.32, "ωB97M-V": 1.53}, "agreement": "The slab's 5 methods with dispersion span 0.21 eV, or 15% of r²SCAN+rVV10's value."}, {"quantity": "energy of the highest saddle, from the reactants apart", "eV": {"r²SCAN+rVV10": 0.05, "HSE06-D3(BJ)": -0.02, "optB88-vdW": -0.2, "rev-vdW-DF2": 0.07, "ωB97M-V": 0.11}, "agreement": "The slab's 5 methods with dispersion disagree on the sign, and span 0.31 eV, about a value near zero."}, {"quantity": "reaction energy with all the products on the surface, from the reactants apart", "eV": {"r²SCAN+rVV10": -1.22, "HSE06-D3(BJ)": -1.3, "optB88-vdW": -1.39, "rev-vdW-DF2": -1.07, "ωB97M-V": -1.28}, "agreement": "The slab's 5 methods with dispersion agree on the sign, and span 0.32 eV, or 26% of r²SCAN+rVV10's value."}], "states": [{"state": "saddle 1", "is": "a saddle", "energy_eV": 0.05, "lengths_Å": {"H121–N72": 1.23, "N106–Si69": 1.95, "N106–H121": 1.4, "N72–Si69": 1.92}, "angles_deg": {"N106–H121–N72": 132, "Si69–N72–H121": 76, "H121–N106–Si69": 72, "N72–Si69–N106": 76}, "imaginary_wavenumber_per_cm": 1262, "bonded_neighbours_Å": {"Si69": "N70 1.76, N57 1.80, N50 1.87, N72 1.92, N106 1.95, Si59 2.56", "N72": "H90 1.02, H121 1.23, Si59 1.78, Si69 1.92", "N106": "H120 1.01, C107 1.47, Si69 1.95", "H121": "N72 1.23"}, "bader_charges_e": {"Si69": 3.16, "N72": -1.81, "N106": -1.36, "H121": 0.5, "sum over the atoms from the gas": -0.19}, "gap_eV": {"r²SCAN+rVV10": 3.56, "HSE06-D3(BJ)": 4.01}, "dipole_e_Å": 0.82}, {"state": "the settled product", "bonded_neighbours_Å": {"Si69": "N106 1.71, N50 1.74, N70 1.76, N57 1.77", "N72": "H90 1.00, H121 1.01, Si59 1.72", "N106": "H120 1.01, C107 1.45, Si69 1.71", "H121": "N72 1.01"}, "bader_charges_e": {"Si69": 3.19, "N72": -1.59, "N106": -1.56, "H121": 0.39}, "gap_eV": {"r²SCAN+rVV10": 3.89, "HSE06-D3(BJ)": 4.39}, "dipole_e_Å": 0.61}], "notes_on_the_results": {"doubts": ["In saddle 1 the molecule comes within 2.6 Å of its periodic image, so the values are those of a crowded layer."]}}, {"sort": "exchange of its OEt with the face's N–H", "equation": "N–H* + APTES → N–Si(OEt)₂(C₃H₈N)* + EtOH", "outcome": "DFT joined no sound path from the reactants to the product. A proposed top converged to a saddle, which wasn't followed down, and is given as an approximate top. The products, and any doubts or notes on a saddle, are those of another path, which began past a higher top. The product has a lower form, which a learned potential found and DFT relaxed, and the way to it wasn't calculated.", "doubts": ["Some of these results are doubtful; see the notes after them."], "values": [{"quantity": "barrier, from the bound molecule to the approximate top", "eV": {"r²SCAN+rVV10": 1.58, "HSE06-D3(BJ)": 1.55, "optB88-vdW": 1.5, "rev-vdW-DF2": 1.49, "ωB97M-V": 1.63}, "agreement": "The slab's 5 methods with dispersion span 0.14 eV, or 9% of r²SCAN+rVV10's value."}, {"quantity": "energy of the approximate top, from the reactants apart", "eV": {"r²SCAN+rVV10": 0.21, "HSE06-D3(BJ)": 0.1, "optB88-vdW": -0.05, "rev-vdW-DF2": 0.24, "ωB97M-V": 0.21}, "agreement": "The slab's 5 methods with dispersion disagree on the sign, and span 0.29 eV, or 138% of r²SCAN+rVV10's value."}, {"quantity": "reaction energy with all the products on the surface, from the reactants apart", "eV": {"r²SCAN+rVV10": -0.57, "HSE06-D3(BJ)": -0.73, "optB88-vdW": -0.78, "rev-vdW-DF2": -0.45, "ωB97M-V": -0.69}, "agreement": "The slab's 5 methods with dispersion agree on the sign, and span 0.33 eV, or 58% of r²SCAN+rVV10's value."}, {"quantity": "reaction energy with the by-product in the gas, from the reactants apart", "eV": {"r²SCAN+rVV10": 0.1, "HSE06-D3(BJ)": -0.1, "optB88-vdW": -0.03, "rev-vdW-DF2": 0.15, "ωB97M-V": -0.02}, "agreement": "The slab's 5 methods with dispersion disagree on the sign, and span 0.25 eV, about a value near zero."}, {"quantity": "the same, with the product in its settled form", "eV": {"r²SCAN+rVV10": -0.16, "HSE06-D3(BJ)": -0.39, "optB88-vdW": -0.31, "rev-vdW-DF2": -0.11, "ωB97M-V": -0.3}, "agreement": "The slab's 5 methods with dispersion agree on the sign, and span 0.28 eV, or 175% of r²SCAN+rVV10's value."}, {"quantity": "desorption energy of the by-product, which includes the surface's relaxation afterwards, with no barrier searched for", "eV": {"r²SCAN+rVV10": 0.67, "HSE06-D3(BJ)": 0.63, "optB88-vdW": 0.75, "rev-vdW-DF2": 0.6, "ωB97M-V": 0.66}, "agreement": "The slab's 5 methods with dispersion agree on the sign, and span 0.15 eV, or 22% of r²SCAN+rVV10's value."}], "states": [{"state": "the approximate top", "lengths_Å": {"H102–O111": 1.33, "Si110–N100": 1.84, "N100–H102": 1.2, "Si110–O111": 2.14}, "bonded_neighbours_Å": {"N100": "H101 1.05, H102 1.20, Si64 1.78, Si110 1.84", "H102": "N100 1.20", "Si110": "O117 1.65, O114 1.69, O111 2.14, N100 1.84, C109 1.88", "O111": "C112 1.41, Si110 2.14"}, "bader_charges_e": {"N100": -1.92, "H102": 0.53, "Si110": 3.17, "O111": -1.25}, "gap_eV": {"r²SCAN+rVV10": 3.93, "HSE06-D3(BJ)": 4.58}, "dipole_e_Å": 0.39}, {"state": "the path's end", "is": "a minimum", "energy_eV": -0.57, "lengths_Å": {"H93–O117": 0.99, "Si110–N94": 1.72, "N91–H93": 1.78, "Si110–O117": 3.42, "H96–N91": 1.02, "N94–H96": 2.4}, "bonded_neighbours_Å": {"N91": "H96 1.02, H92 1.02, Si61 1.75", "H93": "O117 0.99", "N94": "H95 1.01, Si110 1.72, Si62 1.73", "H96": "N91 1.02", "Si110": "O114 1.64, O111 1.65, N94 1.72, C109 1.87", "O117": "H93 0.99, C118 1.42"}, "bader_charges_e": {"N91": -1.56, "H93": 0.6, "N94": -2.0, "H96": 0.37, "Si110": 3.2, "O117": -1.2}, "gap_eV": {"r²SCAN+rVV10": 3.8, "HSE06-D3(BJ)": 4.38}, "dipole_e_Å": 0.44}, {"state": "the surface after the step", "is": "a minimum", "lengths_Å": {"Si110–N94": 1.72, "H96–N91": 1.01, "N94–H96": 2.49}, "bonded_neighbours_Å": {"N91": "H96 1.01, H92 1.02, Si61 1.74", "N94": "H95 1.02, Si110 1.72, Si62 1.74", "H96": "N91 1.01", "Si110": "O114 1.64, O111 1.64, N94 1.72, C109 1.87"}, "bader_charges_e": {"N91": -1.55, "N94": -2.01, "H96": 0.37, "Si110": 3.2}, "gap_eV": {"r²SCAN+rVV10": 3.72, "HSE06-D3(BJ)": 4.34}, "band_edges_from_the_vacuum_eV": {"r²SCAN+rVV10": {"highest_filled": -4.66, "lowest_empty": -0.94}, "HSE06-D3(BJ)": {"highest_filled": -5.3, "lowest_empty": -0.96}}, "dipole_e_Å": 0.39}, {"state": "the settled product", "bonded_neighbours_Å": {"N91": "H96 1.01, H92 1.02, Si61 1.74", "N94": "H95 1.03, Si110 1.72, Si62 1.72", "H96": "N91 1.01", "Si110": "O111 1.63, O114 1.65, N94 1.72, C109 1.87"}, "bader_charges_e": {"N91": -1.56, "N94": -2.04, "H96": 0.37, "Si110": 3.2}, "gap_eV": {"r²SCAN+rVV10": 3.81, "HSE06-D3(BJ)": 4.44}, "dipole_e_Å": 0.38}], "notes_on_the_results": {"doubts": ["Its saddle is DFT's version of a proposed path's top, and wasn't joined to the reactants and the product, so a higher one may lie on the way."]}}, {"sort": "condensation of its N–H with the face's N–H group", "equation": "NH₂* + APTES → C₉H₂₂NO₃Si* + NH₃", "reacting_bonds": {"where_the_path's_search_began": "in place of an NH₂ bonded to one Si, with the molecule's hydrogen going straight to the NH₂", "bonds_to_form": ["H120–N103", "Si71–N106"], "bonds_to_break": ["N106–H120"], "bonds_free_to_break_or_stay": ["Si71–N103"]}, "outcome": "Two saddles were found on the path.", "doubts": ["Some of these results are doubtful; see the notes after them."], "values": [{"quantity": "barrier, from the bound molecule to the highest saddle", "eV": {"r²SCAN+rVV10": 1.79, "HSE06-D3(BJ)": 1.75, "optB88-vdW": 1.72, "rev-vdW-DF2": 1.66, "ωB97M-V": 1.88}, "agreement": "The slab's 5 methods with dispersion span 0.22 eV, or 12% of r²SCAN+rVV10's value."}, {"quantity": "energy of the highest saddle, from the reactants apart", "eV": {"r²SCAN+rVV10": 0.42, "HSE06-D3(BJ)": 0.3, "optB88-vdW": 0.17, "rev-vdW-DF2": 0.41, "ωB97M-V": 0.45}, "agreement": "The slab's 5 methods with dispersion agree on the sign, and span 0.28 eV, or 67% of r²SCAN+rVV10's value."}, {"quantity": "reaction energy with all the products on the surface, from the reactants apart", "eV": {"r²SCAN+rVV10": -1.28, "HSE06-D3(BJ)": -1.4, "optB88-vdW": -1.51, "rev-vdW-DF2": -1.18, "ωB97M-V": -1.41}, "agreement": "The slab's 5 methods with dispersion agree on the sign, and span 0.33 eV, or 26% of r²SCAN+rVV10's value."}, {"quantity": "reaction energy with the by-product in the gas, from the reactants apart", "eV": {"r²SCAN+rVV10": -0.78, "HSE06-D3(BJ)": -0.92, "optB88-vdW": -1.0, "rev-vdW-DF2": -0.72, "ωB97M-V": -0.93}, "agreement": "The slab's 5 methods with dispersion agree on the sign, and span 0.28 eV, or 36% of r²SCAN+rVV10's value."}, {"quantity": "desorption energy of the by-product, which includes the surface's relaxation afterwards, with no barrier searched for", "eV": {"r²SCAN+rVV10": 0.5, "HSE06-D3(BJ)": 0.48, "optB88-vdW": 0.52, "rev-vdW-DF2": 0.46, "ωB97M-V": 0.48}, "agreement": "The slab's 5 methods with dispersion agree on the sign, and span 0.06 eV, or 12% of r²SCAN+rVV10's value."}], "states": [{"state": "saddle 1", "is": "a saddle", "energy_eV": 0.42, "lengths_Å": {"H120–N103": 1.32, "Si71–N106": 1.91, "N106–H120": 1.27, "Si71–N103": 1.94}, "angles_deg": {"N106–H120–N103": 130, "Si71–N103–H120": 76, "H120–N106–Si71": 79, "N103–Si71–N106": 75}, "imaginary_wavenumber_per_cm": 1310, "bonded_neighbours_Å": {"Si71": "N70 1.81, N66 1.87, N58 1.90, N106 1.91, N103 1.94", "N103": "H105 1.01, H104 1.02, H120 1.32, Si71 1.94", "N106": "H121 1.02, H120 1.27, C107 1.47, Si71 1.91", "H120": "N106 1.27, N103 1.32"}, "bader_charges_e": {"Si71": 3.13, "N103": -1.47, "N106": -1.42, "H120": 0.51}, "gap_eV": {"r²SCAN+rVV10": 3.71, "HSE06-D3(BJ)": 4.14}, "dipole_e_Å": 0.78}, {"state": "the path's end", "is": "a minimum", "energy_eV": -1.28, "lengths_Å": {"H120–N103": 1.01, "Si71–N106": 1.7, "N106–H120": 3.93, "Si71–N103": 3.87}, "bonded_neighbours_Å": {"Si71": "N106 1.70, N66 1.75, N70 1.80, N58 1.81", "N103": "H120 1.01, H105 1.02, H104 1.02", "N106": "H121 1.02, C107 1.45, Si71 1.70", "H120": "N103 1.01"}, "bader_charges_e": {"Si71": 3.18, "N103": -1.13, "N106": -1.6, "H120": 0.34}, "gap_eV": {"r²SCAN+rVV10": 3.93, "HSE06-D3(BJ)": 4.48}, "dipole_e_Å": 0.56}, {"state": "the surface after the step", "is": "a minimum", "lengths_Å": {"Si71–N106": 1.7}, "bonded_neighbours_Å": {"Si71": "N106 1.70, N66 1.76, N70 1.79, N58 1.80", "N106": "H121 1.01, C107 1.45, Si71 1.70"}, "bader_charges_e": {"Si71": 3.18, "N106": -1.56}, "gap_eV": {"r²SCAN+rVV10": 3.91, "HSE06-D3(BJ)": 4.43}, "band_edges_from_the_vacuum_eV": {"r²SCAN+rVV10": {"highest_filled": -4.42, "lowest_empty": -0.52}, "HSE06-D3(BJ)": {"highest_filled": -5.05, "lowest_empty": -0.62}}, "dipole_e_Å": 0.58}], "notes_on_the_results": {"doubts": ["In saddle 1 the molecule comes within 2.5 Å of its periodic image, so the values are those of a crowded layer."]}}], "rates": {"about": "Rates are by transition-state theory, from each named method's energies on r²SCAN+rVV10's structures, with a value for each temperature. The spread is the range of the methods' logarithms. rev-vdW-DF2 and optB88-vdW are close kin, so their agreement shows little. Gases are ideal, with their translation, rigid rotation, symmetry number and spin. Calculated vibrations are r²SCAN+rVV10's harmonic ones, of the whole molecule and of the surface's light atoms that it engages. A small imaginary one counts as real, and any under 50 cm⁻¹ is raised to that. Estimated vibrations come from a rule of ours, which turns a gas's rigid motions into soft vibrations and is fitted to calculated ones, so their prefactors are only typical ones. On 919 calculated states, most of them outside that fit, it misses the free energy's thermal part by 12% on average (about 13-fold in a rate at 280 °C), and by far more with bulky ligands, so it's shifted to match a like calculated state where there is one. Every site is taken to cover 0.2 nm², to match the calculated one, to ignore its neighbours and to trap each molecule that strikes it while it's empty. Desorption follows from that by detailed balance. “At once” marks a constant over kT/h, about 10¹³ s⁻¹, where this theory fails and no spread is given. A reaction's rate is how fast an unreacted site is converted for good, if that were its only reaction. A product can fall back until its by-product leaves, or until a further step uses it up, which is assumed to take a second. Only the time that a site spends unreacted is counted, so a rate can exceed that step's. The rate includes the wait for a molecule, so it can't exceed the collisions, and methods that all reach that limit may still differ on the barrier. Tunnelling, other conformers and a weakly bound molecule's free gliding are left out, so the spread isn't the whole error. These are single steps on an ideal face, and not rates of growth.", "celsius": [150, 250, 350, 450], "gas_pressure_Pa": 10, "log10_collisions_with_a_site_per_second": [4.2, 4.2, 4.2, 4.1], "the_whole_molecule": {"vibrations": "calculated", "entropy_of_adsorption_J_per_mol_K_at_250_C_and_1_bar": -243, "desorption": {"log10_prefactor_per_second_at_250_C": 20.7, "arrhenius_activation_energy_eV_at_250_C": {"r²SCAN+rVV10": 1.24, "rev-vdW-DF2": 1.13, "optB88-vdW": 1.43, "HSE06-D3(BJ)": 1.33, "ωB97M-V": 1.3}, "log10_rate_constant_per_second": {"r²SCAN+rVV10": [5.8, 8.7, 10.6, 11.9], "rev-vdW-DF2": [7.2, 9.8, 11.5, 12.8], "optB88-vdW": [3.6, 6.9, 9.1, 10.7], "HSE06-D3(BJ)": [4.8, 7.9, 9.9, 11.4], "ωB97M-V": [5.2, 8.1, 10.1, 11.6], "spread": [3.6, 2.9, 2.4, 2.1]}}, "log10_share_of_sites_taken_if_it_did_not_react": {"r²SCAN+rVV10": [-1.6, -4.5, -6.4, -7.8], "rev-vdW-DF2": [-3.0, -5.6, -7.4, -8.7], "optB88-vdW": [-0.1, -2.7, -4.9, -6.5], "HSE06-D3(BJ)": [-0.7, -3.7, -5.8, -7.2], "ωB97M-V": [-1.0, -3.9, -6.0, -7.4], "spread": [2.9, 2.9, 2.5, 2.2]}}, "reactions": [{"equation": "APTES → SiC₉H₂₃NO₃*, with new covalent bonds, with further changes of bonds", "note": "By r²SCAN+rVV10 at 450 °C its product mostly falls back, so its rate rests on the assumed further step, and would be higher if that is quicker.", "vibrations": "calculated", "over_its_transition_state_from_the_bound_molecule": {"log10_prefactor_per_second_at_250_C": 14.5, "arrhenius_activation_energy_eV_at_250_C": {"r²SCAN+rVV10": 1.5, "rev-vdW-DF2": 1.48, "optB88-vdW": 1.54, "HSE06-D3(BJ)": 1.54, "ωB97M-V": 1.52}, "log10_rate_constant_per_second": {"r²SCAN+rVV10": [-3.4, 0.0, 2.3, 4.0], "rev-vdW-DF2": [-3.1, 0.2, 2.5, 4.2], "optB88-vdW": [-3.8, -0.3, 2.0, 3.8], "HSE06-D3(BJ)": [-3.9, -0.4, 2.0, 3.7], "ωB97M-V": [-3.7, -0.2, 2.2, 3.9], "spread": [0.8, 0.6, 0.5, 0.5]}}, "log10_reverse_rate_constant_per_second": {"r²SCAN+rVV10": [-7.3, -3.2, -0.4, 1.6], "rev-vdW-DF2": [-6.5, -2.5, 0.1, 2.1], "optB88-vdW": [-6.8, -2.8, -0.1, 1.9], "HSE06-D3(BJ)": [-6.2, -2.3, 0.3, 2.2], "ωB97M-V": [-6.4, -2.4, 0.2, 2.2], "spread": [1.1, 0.9, 0.7, 0.6]}, "log10_rate_of_first_reaching_its_product_per_site_per_second": {"r²SCAN+rVV10": [-5.0, -4.4, -4.1, -3.8], "rev-vdW-DF2": [-6.1, -5.4, -4.9, -4.5], "optB88-vdW": [-3.9, -3.0, -2.9, -2.8], "HSE06-D3(BJ)": [-4.6, -4.1, -3.8, -3.5], "ωB97M-V": [-4.6, -4.1, -3.8, -3.6], "spread": [2.2, 2.4, 2.0, 1.7]}, "log10_rate_per_site_per_second_if_it_were_the_only_reaction": {"r²SCAN+rVV10": [-5.0, -4.4, -4.2, -5.4], "rev-vdW-DF2": [-6.1, -5.4, -5.2, -6.6], "optB88-vdW": [-3.9, -3.0, -3.2, -4.7], "HSE06-D3(BJ)": [-4.6, -4.1, -4.3, -5.8], "ωB97M-V": [-4.6, -4.1, -4.2, -5.7], "spread": [2.2, 2.4, 2.0, 1.9]}}, {"equation": "APTES → C₉H₂₂NO₃Si* + H*, by N–H scission, opening one of the face's Si–N bonds", "note": "By r²SCAN+rVV10 at 250 °C its product mostly falls back, so its rate rests on the assumed further step, and would be higher if that is quicker.", "vibrations": "calculated", "over_its_transition_state_from_the_bound_molecule": {"log10_prefactor_per_second_at_250_C": 13.9, "arrhenius_activation_energy_eV_at_250_C": {"r²SCAN+rVV10": 1.28, "rev-vdW-DF2": 1.18, "optB88-vdW": 1.21, "HSE06-D3(BJ)": 1.29, "ωB97M-V": 1.39}, "log10_rate_constant_per_second": {"r²SCAN+rVV10": [-1.3, 1.6, 3.5, 5.0], "rev-vdW-DF2": [-0.2, 2.5, 4.3, 5.7], "optB88-vdW": [-0.6, 2.2, 4.0, 5.4], "HSE06-D3(BJ)": [-1.5, 1.4, 3.4, 4.9], "ωB97M-V": [-2.6, 0.5, 2.7, 4.2], "spread": [2.4, 2.0, 1.6, 1.5]}}, "log10_reverse_rate_constant_per_second": {"r²SCAN+rVV10": [-0.6, 2.0, 3.8, 5.1], "rev-vdW-DF2": [0.9, 3.2, 4.8, 5.9], "optB88-vdW": [0.2, 2.7, 4.4, 5.6], "HSE06-D3(BJ)": [-0.8, 1.8, 3.6, 4.9], "ωB97M-V": [-2.0, 0.9, 2.8, 4.2], "spread": [2.9, 2.3, 2.0, 1.7]}, "log10_rate_of_first_reaching_its_product_per_site_per_second": {"r²SCAN+rVV10": [-2.9, -2.9, -2.9, -2.8], "rev-vdW-DF2": [-3.2, -3.1, -3.1, -3.0], "optB88-vdW": [-0.7, -0.5, -0.9, -1.1], "HSE06-D3(BJ)": [-2.2, -2.2, -2.3, -2.4], "ωB97M-V": [-3.6, -3.4, -3.3, -3.2], "spread": [2.9, 2.9, 2.4, 2.1]}, "log10_rate_per_site_per_second_if_it_were_the_only_reaction": {"r²SCAN+rVV10": [-3.0, -4.9, -6.7, -7.9], "rev-vdW-DF2": [-4.1, -6.3, -7.8, -8.9], "optB88-vdW": [-1.1, -3.2, -5.2, -6.7], "HSE06-D3(BJ)": [-2.2, -4.1, -6.0, -7.3], "ωB97M-V": [-3.6, -4.3, -6.1, -7.4], "spread": [3.0, 3.1, 2.6, 2.2]}}, {"equation": "N–H* + APTES → N–Si(OEt)₂(C₃H₈N)* + EtOH", "note": "An approximate top stands in for its transition state, so its rate is rough.", "vibrations": "calculated and estimated", "over_its_transition_state_from_the_bound_molecule": {"log10_prefactor_per_second_at_250_C": 12.1, "log10_rate_constant_per_second": {"r²SCAN+rVV10": [-5.0, -1.7, 0.5, 2.1], "rev-vdW-DF2": [-3.9, -0.8, 1.3, 2.8], "optB88-vdW": [-4.1, -1.0, 1.1, 2.6], "HSE06-D3(BJ)": [-4.7, -1.5, 0.7, 2.3], "ωB97M-V": [-5.7, -2.3, 0.1, 1.7], "spread": [1.8, 1.5, 1.2, 1.1]}}, "log10_rate_per_site_per_second_if_it_were_the_only_reaction": {"r²SCAN+rVV10": [-6.6, -6.2, -5.9, -5.7], "rev-vdW-DF2": [-6.9, -6.5, -6.1, -5.9], "optB88-vdW": [-4.2, -3.7, -3.8, -3.9], "HSE06-D3(BJ)": [-5.4, -5.1, -5.0, -4.9], "ωB97M-V": [-6.6, -6.2, -5.9, -5.7], "spread": [2.7, 2.8, 2.3, 2.0]}}, {"equation": "NH₂* + APTES → C₉H₂₂NO₃Si* + NH₃", "vibrations": "calculated", "over_its_transition_state_from_the_bound_molecule": {"log10_prefactor_per_second_at_250_C": 12.6, "log10_rate_constant_per_second": {"r²SCAN+rVV10": [-7.4, -3.6, -1.0, 0.9], "rev-vdW-DF2": [-5.9, -2.4, 0.0, 1.8], "optB88-vdW": [-6.6, -2.9, -0.5, 1.3], "HSE06-D3(BJ)": [-7.0, -3.3, -0.7, 1.1], "ωB97M-V": [-8.4, -4.4, -1.7, 0.3], "spread": [2.5, 2.0, 1.7, 1.5]}}, "log10_rate_per_site_per_second_if_it_were_the_only_reaction": {"r²SCAN+rVV10": [-9.0, -8.0, -7.4, -6.9], "rev-vdW-DF2": [-8.9, -8.0, -7.4, -6.9], "optB88-vdW": [-6.7, -5.6, -5.4, -5.2], "HSE06-D3(BJ)": [-7.7, -6.9, -6.5, -6.1], "ωB97M-V": [-9.4, -8.4, -7.7, -7.2], "spread": [2.7, 2.8, 2.3, 2.0]}}]}, "notes_on_the_results": {"doubts": ["The bound molecule comes within 2.4 Å of its periodic image, so its energy includes that contact."]}, "run_times": ["placing of the adsorbate's starts, by geometry alone: 9 s on 4 vCPUs (AMD EPYC).", "relaxations with a learned potential, and not DFT, 2 runs (142 atoms): 1 to 77 s each on one shared H100.", "anneals by molecular dynamics, and relaxations with a learned potential, and not DFT, 5 runs (133 to 142 atoms): 27 to 63 s each on one shared H100.", "search for poses with the learned potential PET-MAD-S 1.6.0 and D3 (142 atoms): 2,270 s on 16 vCPUs (AMD EPYC).", "r²SCAN+rVV10 relaxation, with the learned potential PET-MAD choosing the steps, 21 runs (105 to 142 atoms): 34 to 631 s each on 16 vCPUs (AMD EPYC, Intel Xeon).", "r²SCAN+rVV10 single point, with a search for lower electronic states, 34 runs (105 to 142 atoms): 45 to 192 s each on 16 vCPUs (AMD EPYC, Intel Xeon).", "r²SCAN+rVV10 relaxation of a molecule in the DFT code, with the learned potential PET-MAD choosing the steps (37 atoms): 35 s on 16 vCPUs (AMD EPYC).", "r²SCAN+rVV10 single point of a molecule in the DFT code, with a search for lower electronic states (37 atoms): 33 s on 16 vCPUs (AMD EPYC).", "search for the step's paths with the learned potential PET-MAD and D3(BJ), 3 runs (142 atoms): 6,210 to 11,009 s each on 16 vCPUs (AMD EPYC, Intel Xeon).", "first guesses at the step's saddles with the learned potential PET-MAD and D3(BJ), 3 runs (142 atoms): 464 to 747 s each on 16 vCPUs (AMD EPYC, Intel Xeon).", "searches for saddles and their ends with a learned potential, and not DFT, 9 runs (142 atoms): 32 to 404 s each on one shared H100.", "turning groups about their bonds, with no energies, 3 runs: 4 to 6 s each on 4 vCPUs (AMD EPYC).", "checks of the proposed structures with the learned potential PET-MAD and D3(BJ), 3 runs (142 atoms): 534 to 3,390 s each on 8 vCPUs (Intel Xeon).", "r²SCAN+rVV10 search for saddles and their ends in the DFT code, with the learned potential PET-MAD choosing the steps, 4 runs (142 atoms): 475 to 1,017 s each on 32 vCPUs (AMD EPYC, Intel Xeon).", "r²SCAN+rVV10 relaxation of a molecule in the DFT code, with the learned potential PET-MAD choosing the steps, 2 runs (4 to 9 atoms): 30 to 42 s each on 8 vCPUs (Intel Xeon).", "r²SCAN+rVV10 single point of a molecule in the DFT code, with a search for lower electronic states, 2 runs (4 to 9 atoms): 12 to 35 s each on 8 vCPUs (AMD EPYC, Intel Xeon).", "rev-vdW-DF2 single point, with a search for lower electronic states, 6 runs (105 to 142 atoms): 30 to 191 s each on 16 vCPUs (AMD EPYC, Intel Xeon).", "optB88-vdW single point, with a search for lower electronic states, 6 runs (105 to 142 atoms): 34 to 127 s each on 16 vCPUs (AMD EPYC, Intel Xeon).", "HSE06-D3(BJ) single point, with a search for lower electronic states, 5 runs (133 to 142 atoms): 154 to 500 s each on 16 vCPUs (AMD EPYC, Intel Xeon).", "ωB97M-V single point, with a search for lower electronic states, 5 runs (133 to 142 atoms): 446 to 1,698 s each on 16 vCPUs (AMD EPYC, Intel Xeon).", "rev-vdW-DF2 single point of a molecule in the DFT code, with a search for lower electronic states (37 atoms): 23 s on 16 vCPUs (AMD EPYC).", "optB88-vdW single point of a molecule in the DFT code, with a search for lower electronic states (37 atoms): 25 s on 16 vCPUs (AMD EPYC).", "HSE06-D3(BJ) single point of a molecule in the DFT code, with a search for lower electronic states (37 atoms): 19 s on one H200.", "ωB97M-V single point of a molecule in the DFT code, with a search for lower electronic states (37 atoms): 17 s on one H200.", "rev-vdW-DF2 single point of a molecule in the DFT code, with a search for lower electronic states, 2 runs (4 to 9 atoms): 11 to 33 s each on 8 vCPUs (AMD EPYC, Intel Xeon).", "optB88-vdW single point of a molecule in the DFT code, with a search for lower electronic states, 2 runs (4 to 9 atoms): 10 to 33 s each on 8 vCPUs (AMD EPYC, Intel Xeon).", "HSE06-D3(BJ) single point of a molecule in the DFT code, with a search for lower electronic states, 2 runs (4 to 9 atoms): 11 to 42 s each on 8 vCPUs (AMD EPYC, Intel Xeon).", "ωB97M-V single point of a molecule in the DFT code, with a search for lower electronic states, 2 runs (4 to 9 atoms): 37 to 120 s each on 8 vCPUs (AMD EPYC, Intel Xeon).", "HSE06-D3(BJ) single point, with a search for lower electronic states (105 atoms): 18 s on one H200.", "ωB97M-V single point, with a search for lower electronic states (105 atoms): 25 s on one H200.", "rev-vdW-DF2 single points on 4 structures in the DFT code, with a search for lower electronic states, 2 runs (142 atoms): 190 to 423 s each on 16 vCPUs (AMD EPYC, Intel Xeon).", "optB88-vdW single points on 4 structures in the DFT code, with a search for lower electronic states, 2 runs (142 atoms): 237 to 323 s each on 16 vCPUs (Intel Xeon).", "HSE06-D3(BJ) single points on 4 structures in the DFT code, with a search for lower electronic states, 2 runs (142 atoms): 745 to 1,042 s each on 16 vCPUs (AMD EPYC, Intel Xeon).", "ωB97M-V single points on 4 structures in the DFT code, with a search for lower electronic states, 2 runs (142 atoms): 1,737 to 3,296 s each on 16 vCPUs (AMD EPYC, Intel Xeon).", "r²SCAN+rVV10 search for saddles and their ends in the DFT code, with the learned potential PET-MAD choosing the steps, 3 runs (142 atoms): 598 to 1,399 s each on 16 vCPUs (AMD EPYC, Intel Xeon).", "rev-vdW-DF2 single points on 5 structures in the DFT code, with a search for lower electronic states (142 atoms): 774 s on 16 vCPUs (Intel Xeon).", "optB88-vdW single points on 5 structures in the DFT code, with a search for lower electronic states (142 atoms): 474 s on 16 vCPUs (Intel Xeon).", "HSE06-D3(BJ) single points on 5 structures in the DFT code, with a search for lower electronic states (142 atoms): 796 s on 16 vCPUs (AMD EPYC).", "ωB97M-V single points on 5 structures in the DFT code, with a search for lower electronic states (142 atoms): 7,512 s on 16 vCPUs (Intel Xeon).", "rev-vdW-DF2 single points on 3 structures in the DFT code, with a search for lower electronic states (142 atoms): 347 s on 16 vCPUs (Intel Xeon).", "optB88-vdW single points on 3 structures in the DFT code, with a search for lower electronic states (142 atoms): 210 s on 16 vCPUs (Intel Xeon).", "HSE06-D3(BJ) single points on 3 structures in the DFT code, with a search for lower electronic states (142 atoms): 935 s on 16 vCPUs (Intel Xeon).", "ωB97M-V single points on 3 structures in the DFT code, with a search for lower electronic states (142 atoms): 4,553 s on 16 vCPUs (Intel Xeon).", "r²SCAN+rVV10 force constants by finite differences in the DFT code, 44 runs (37 to 142 atoms): 232 to 2,505 s each on 16 vCPUs (AMD EPYC, Intel Xeon).", "r²SCAN+rVV10 force constants by finite differences in the DFT code (4 atoms): 185 s on 8 vCPUs (Intel Xeon)."]}